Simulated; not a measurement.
{"formula": "La2MgO4", "space_group": "Cmce", "property": "band gap", "method": {"name": "HSE06, without phonons or spin–orbit coupling, but for the values that name the coupling", "program": "dft"}, "notes": ["Coordinates of k are in the reciprocal axes of the conventional cell."], "values": {"band_gap_eV": 4.67, "gap_type": "direct", "valence_top_at": "zone-boundary point k = (0, 1, 0)", "conduction_bottom_at": "zone-boundary point k = (0, 1, 0)", "least_direct_gap_eV": 4.67, "band_gap_with_spin_orbit_eV": 4.65}, "structure": {"cell": {"a": 5.51, "b": 12.469, "c": 5.601}, "sites": [["La", "8f", 0, 0.1375, 0.4891], ["Mg", "4a", 0, 0, 0], ["O", "8e", 0.25, 0.4861, 0.25], ["O", "8f", 0, 0.1776, 0.0559]], "relaxed_in": "r²SCAN", "starting_structure": "a calculated one from the Alexandria database"}, "ground_state": {"method": "r²SCAN", "program": "dft", "energy_above_hull_meV_per_atom": 35, "band_gap_eV": 3.63, "magnetic_order": "none"}, "notes_on_the_results": {"notes": ["The gap with spin–orbit coupling is HSE06's, less the 0.02 eV that the coupling takes from the gap in r²SCAN on this structure."], "on_the_method": {"known_error": "In our tests on crystals other than halides to which it gave 4 to 6 eV, HSE06 missed 14 measured band gaps by 0.4 eV on average, nearly always too narrow, and 28 edges of absorption by as much, either way."}}, "run_times": {"this_property": ["HSE06 single point with band energies (14 atoms, 36 k-points, bands at 3 k-points): 14 s on 16 vCPUs (AMD EPYC).", "r²SCAN+SOC single point with band energies (14 atoms, 48 k-points, with a search for the band edges over many further k-points): 14 s on 16 vCPUs (AMD EPYC).", "Together these used 7.5 vCPU-minutes.", "Of these, the runs added for a study of the band edges with spin–orbit coupling (methods run: r²SCAN+SOC) used 3.7 vCPU-minutes.", "A calculation may also rest on runs that weren't added for it."]}}